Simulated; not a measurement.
{"formula": "C4H12Si", "space_group": "Pnma", "property": "relaxed structure and formation energy", "method": {"name": "r²SCAN+rVV10", "program": "dft", "known_error": "On molecular and organic crystals with hydrogen in our tests, none with a Hubbard U, it put 14 formation energies 0.1 eV per atom below their measured enthalpies, and made volumes 5% too small, on average. Its competing phases and elements may have used any of our builds. Put on one zero, their energies agreed within 0.13 meV per atom in nine of ten, but about one magnetic run in fifty ended in another state."}, "notes": ["The hull is built from a list of measured and predicted phases of these elements, in the same method. Most of those were relaxed by a learned potential and then loosely by DFT, which in a few left the potential's cell as it was.", "The formation energy leaves out zero-point energy, which matters with so much hydrogen.", "The cohesive energy is relative to free atoms, and not to free molecules.", "The groups are judged by their atoms' distances, and leave out bonds to metals.", "A label such as C1 counts that element's sites, in the structure's order.", "The formation energy is relative to diamond Si, graphite and H₂ molecules.", "Our list of phases has no other structure of this formula, so none was compared.", "In a crystal of molecules, the gap in r²SCAN+rVV10 was typically 35 to 45% narrower than by G₀W₀ in our tests."], "values": {"formation_energy_eV_per_atom": -0.233, "energy_above_hull_meV_per_atom": 32, "cohesive_energy_eV_per_atom": 3.98, "band_gap_eV": 6.22, "gap_is_direct": true, "least_direct_gap_eV": 6.22, "density_g_per_cm3": 0.94, "volume_Å3_per_atom": 9.13, "magnetic_order": "none", "covalent_groups_of_non_metals_per_formula_unit": {"C4H12Si": 1}, "dimensions_of_bonding": 0, "is_polar": false, "nearest_neighbours_Å": {"C–H": 1.09, "Si–C": 1.87}, "neighbours": {"Si": "4 C at 1.87 Å [SiC₄ tetrahedron]", "C1, C2 and C3": "3 H at 1.09 Å and 1 Si at 1.87 Å", "H1, H2, H3, H4, H5, H6 and H7": "1 C at 1.09 Å"}, "lowest_mixture_of_other_formulas": [{"formula": "CH4", "space_group": "I-43m", "share_of_atoms": 0.882, "formation_energy_eV_per_atom": -0.258, "structure_is_from": "the Materials Project"}, {"formula": "SiC", "space_group": "P6_3mc", "share_of_atoms": 0.118, "formation_energy_eV_per_atom": -0.324, "structure_is_from": "the Materials Project"}], "energy_above_that_mixture_meV_per_atom": 32}, "structure": {"cell": {"a": 12.685, "b": 7.963, "c": 6.149}, "sites": [["Si", "4c", 0.1542, 0.25, 0.1313], ["C", "4c", 0.1516, 0.25, 0.8265], ["C", "4c", 0.2952, 0.25, 0.2223], ["C", "8d", 0.0854, 0.059, 0.2382], ["H", "4c", 0.071, 0.25, 0.7633], ["H", "4c", 0.3015, 0.25, 0.3996], ["H", "8d", 0.003, 0.0576, 0.1869], ["H", "8d", 0.0864, 0.0578, 0.416], ["H", "8d", 0.1218, 0.5574, 0.1812], ["H", "8d", 0.163, 0.6398, 0.6611], ["H", "8d", 0.1918, 0.1392, 0.7621]], "relaxed_in": "r²SCAN+rVV10", "before_relaxation": {"source": "a calculated one from the Materials Project", "space_group": "Pnma", "cell": {"a": 14.219, "b": 8.862, "c": 6.866}, "sites": [["Si", "4c", 0.155, 0.25, 0.1444], ["C", "4c", 0.1517, 0.25, 0.8693], ["C", "4c", 0.2816, 0.25, 0.228], ["C", "8d", 0.0936, 0.0759, 0.239], ["H", "4c", 0.0788, 0.25, 0.8154], ["H", "4c", 0.2864, 0.25, 0.3881], ["H", "8d", 0.0197, 0.0731, 0.1914], ["H", "8d", 0.0944, 0.0724, 0.3992], ["H", "8d", 0.1279, 0.5273, 0.1853], ["H", "8d", 0.181, 0.6498, 0.6737], ["H", "8d", 0.1872, 0.1496, 0.8101]]}}, "notes_on_the_results": {"notes": ["DFT reaches this structure both by itself and after a learned potential has taken the relaxation's first steps. No distortion of lower symmetry was looked for, except any that an order of spins or orbitals brings, so the crystal may be unstable against one.", "The strongest bonds, judged by their lengths, form separate SiC₄H₁₂ groups, and the shortest contact between those is H–H at 2.34 Å. Between atoms other than H it is C–C at 3.76 Å.", "The relaxed crystal is itself among the listed phases, one from the Materials Project, and the Materials Project or the COD lists a sample in its space group.", "No moments survive from a start with parallel spins.", "The band gap is direct, at Γ."]}, "run_times": {"relaxation_and_ground_state": ["The learned potential PET-MAD, first guess at the structure, which DFT may not use (68 atoms): 22 s on 4 vCPUs (AMD EPYC).", "r²SCAN+rVV10 single point, 2 runs (68 atoms, spin-polarised): 11 s (18 k-points) and 11 s (12 k-points) on 16 vCPUs (AMD EPYC).", "r²SCAN+rVV10 relaxation, 4 runs (68 atoms): from 8 s (12 k-points, 2 steps) to 19 s (18 k-points, 9 steps) on 16 vCPUs (AMD EPYC), summing to 60 s.", "r²SCAN+rVV10 single point with band energies, 2 runs (68 atoms, 18 k-points): 8 s (bands at 4 k-points) and 15 s (bands at 42 k-points) on 16 vCPUs (AMD EPYC).", "Together these used 29 vCPU-minutes."]}}